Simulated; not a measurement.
{"formula": "Li3CrF6", "space_group": "C2/c", "property": "magnetic ground state among collinear orders", "method": {"name": "r²SCAN+U (U = 1 eV on Cr)", "program": "dft", "known_error": "On oxides and halides with a U in our tests, it told rightly whether a magnet has a net moment or is an antiferromagnet in 158 of 184, missed measured ordered moments by 0.3 μB on average, and gave an order to 10 of 11 that really have none. Its competing phases and elements may have used any of our builds. Put on one zero, their energies agreed within 0.13 meV per atom in nine of ten, but about one magnetic run in fifty ended in another state."}, "notes": ["The moments are spins alone, and a site's is that within a sphere whose radius is about 0.4 of its atom's shortest bond.", "A label such as Cr1 counts that element's sites, in the structure's order.", "This is the lowest state found from 20 collinear starts.", "In our tests on five chlorides and bromides, the gap in r²SCAN with a U was up to 1.5 eV too narrow. We have tested no fluoride, whose gap may be several eV too narrow."], "caution": "Some of these results are doubtful; see the notes after them.", "values": {"magnetic_order": "ferromagnetic", "kind_of_order_is_decided_in_this_method": false, "net_moment_μB_per_formula_unit": 3.0, "magnetisation_T": 0.35, "site_moments_μB": {"Cr1": 2.4, "Cr2": 2.4}}, "structure": {"cell": {"a": 14.241, "b": 8.577, "c": 9.935, "beta": 95.62}, "sites": [["Li", "4e", 0, 0.1858, 0.25], ["Li", "8f", 0.0203, 0.3482, 0.5318], ["Li", "8f", 0.1417, 0.1505, 0.7705], ["Li", "8f", 0.1682, 0.2967, 0.0495], ["Li", "8f", 0.2023, 0.1427, 0.4322], ["Cr", "4a", 0, 0, 0], ["Cr", "8f", 0.1622, 0.4975, 0.2926], ["F", "8f", 0.0731, 0.166, 0.4336], ["F", "8f", 0.0738, 0.0055, 0.1696], ["F", "8f", 0.0776, 0.163, 0.9379], ["F", "8f", 0.0804, 0.4905, 0.9345], ["F", "8f", 0.091, 0.3387, 0.193], ["F", "8f", 0.0971, 0.3408, 0.6918], ["F", "8f", 0.232, 0.3376, 0.8858], ["F", "8f", 0.24, 0.3432, 0.3903], ["F", "8f", 0.2497, 0.4785, 0.1566]], "relaxed_in": "r²SCAN+U (U = 1 eV on Cr)", "starting_structure": "a calculated one from the Materials Project"}, "ground_state": {"method": "r²SCAN+U", "program": "dft", "energy_above_hull_meV_per_atom": 0}, "notes_on_the_results": {"notes": ["The lowest orders that were compared lie within 1 meV per magnetic atom of each other, so in this method the crystal would order only below about 10 K, if at all, unless other pairs of spins couple more strongly.", "The magnetic order is undecided, since the lowest states are too close to rank with confidence. One of them has a net moment of 2.0 μB per formula unit, and the values are for another."]}}